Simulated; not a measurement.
{"formula": "Ca3RuN3", "space_group": "Cmcm", "property": "altermagnetism and spin splitting", "method": {"name": "r²SCAN", "program": "dft", "known_error": "Its classing of a given order agreed with a second analysis for all 137 antiferromagnets in our tests, so it is as sure as the calculated order and structure."}, "notes": ["These values belong to the calculated collinear order, which may well not be the real one, and another order would have others.", "In the calculated order, spins are opposed in all of the Ru–Ru pairs at 4.66 Å and in none at 4.98 Å. The real crystal's pattern can be another.", "The remaining notes are on the crystal's structure and ground state.", "r²SCAN can choose the wrong magnetic order, or give one to a crystal that really has none."], "caution": "The crystal's structure or ground state is in some doubt; see the notes after the results.", "structure": {"cell": {"a": 8.51, "b": 10.323, "c": 4.983}, "sites": [["Ca", "4c", 0, 0.1058, 0.25], ["Ca", "8g", 0.2157, 0.3831, 0.25], ["Ru", "4c", 0, 0.6907, 0.25], ["N", "4c", 0, 0.8779, 0.25], ["N", "8g", 0.2031, 0.6232, 0.25]], "relaxed_in": "r²SCAN", "starting_structure": "a calculated one from the Alexandria database"}, "values": {"is_altermagnet": false, "largest_spin_moment_within_a_sphere_μB": 0.39}, "ground_state": {"method": "r²SCAN", "program": "dft", "energy_above_hull_meV_per_atom": 0, "magnetic_order": "antiferromagnetic"}, "notes_on_the_results": {"notes": ["It isn't an altermagnet, since an inversion takes one spin's atoms to the other's, which makes the two spins' bands the same at every k-point. None of the orders that were searched is one.", "The remaining notes are on the crystal's structure and ground state.", "Learned potentials relaxed some other structures of this formula and put them higher, and DFT didn't calculate them, so one may still be lower.", "Calculated moments can open a gap as narrow as this crystal's in one that is really a metal, as r²SCAN's do in TaSe₂, though a real gap may also be wider.", "The ground state leaves out spin–orbit coupling, which is strong on Ru, and can change or remove the moments, and with them the order and any gap."]}}